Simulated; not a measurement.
{"formula": "Y6PtBi2", "space_group": "P-62m", "property": "plasma frequency and Fermi velocity", "method": {"name": "r²SCAN+rVV10", "program": "The DFT code and BoltzTraP2 26.3.1", "known_error": "In our tests on 28 metals, its plasma frequencies missed the measured ones by 13% in the median and were mostly too high, most of all in the magnets Fe and FeSn, at 1.7 and 2.6 times the measured."}, "notes": ["BoltzTraP2 interpolated the bands from 90 irreducible k-points. The sums over the Fermi surface are at 300 K, without spin–orbit coupling. The plasma frequency is Drude's, unscreened. All electrons are taken to have one mean free path λ, which isn't calculated. Correlations that make electrons heavier are left out.", "These are the figures of the magnetic order that is given, and can change much with that order.", "The remaining notes are on the crystal's structure and ground state.", "r²SCAN+rVV10 can give a metal moments that are too large, or that the real one lacks, and can choose the wrong order."], "structure": {"cell": {"a": 8.399, "c": 4.147}, "sites": [["Y", "3f", 0.3996, 0, 0], ["Y", "3g", 0.76, 0, 0.5], ["Pt", "1a", 0, 0, 0], ["Bi", "2d", "1/3", "2/3", 0.5]], "relaxed_in": "r²SCAN+rVV10", "starting_structure": "a calculated one from the Alexandria database"}, "values": {"plasma_frequency_eV": 2.18, "rms_fermi_velocity_1e5_m_per_s": 3.01, "resistivity_times_mean_free_path_1e-16_ohm_m2": 33.8, "lowest_plasma_frequency_eV": 1.36, "highest_plasma_frequency_eV": 3.25, "resistivity_times_mean_free_path_along_best_axis_1e-16_ohm_m2": 16.4, "resistivity_times_mean_free_path_along_worst_axis_1e-16_ohm_m2": 72.1, "spin_polarisation_of_current_percent": 68}, "ground_state": {"method": "r²SCAN+rVV10", "program": "dft", "energy_above_hull_meV_per_atom": 9, "magnetic_order": "ferromagnetic"}, "notes_on_the_results": {"notes": ["The plasma frequency is 1.36 eV in the ab plane and 3.25 along c, with a root mean square of 2.18.", "The resistivity times λ is 72.1 × 10⁻¹⁶ Ω m² in the ab plane and 16.4 along c, with a harmonic mean of 33.8.", "The mean plasma frequency is 2.00 eV for the majority spin and 0.88 eV for the minority spin, which add in squares. In these sums the two spins have 0.36 and 0.20 states per eV and atom, with root-mean-square velocities of 3.46 and 2.01 × 10⁵ m/s. With one relaxation time, the current's spin polarisation is 68%, in favour of the majority spin."]}, "run_times": {"this_property": ["r²SCAN+rVV10 single point with band energies, 3 runs (9 atoms, 432 k-points, spin-polarised): from 24 s (bands at 42 k-points) to 67 s (bands at 320 k-points) on 16 vCPUs (AMD EPYC), summing to 2.0 min.", "BoltzTraP2, band interpolation and Boltzmann transport, 2 runs (9 atoms, 14 bands): 3 s (90 irreducible k-points) and 4 s (42 irreducible k-points) on 4 vCPUs (AMD EPYC).", "Together these used 33 vCPU-minutes."]}}